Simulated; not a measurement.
{"formula": "YInO3", "space_group": "P6_3cm", "property": "infrared spectrum", "method": {"name": "r²SCAN, from the harmonic vibrations at Γ and the Born charges", "program": "dft", "known_error": "In our tests of r²SCAN on 200 measured infrared and Raman lines of 41 crystals, half of the frequencies were within 1.6% and nine in ten within 7%, soft ones worst, but no intensity was compared with a measurement."}, "notes": ["By symmetry, the optical modes are 15E2, seen in Raman spectra alone; 9A1 + 14E1, seen in both Raman and infrared spectra; and 5A2 + 5B1 + 10B2, seen in neither.", "The lines are at their harmonic, transverse frequencies. Stability away from Γ wasn't calculated. Only some are described one by one, mostly the strongest. Intensities are areas, averaged over directions and for a mole of the formula as it's written. A relative one has the largest as 100, and is null where symmetry forbids the line. Brackets give the direction of the field that is absorbed. Only the main shares of the kinetic energy are given. A line with no motion named may still stretch bonds.", "The remaining notes are on the crystal's structure and ground state.", "The gap in r²SCAN is typically 20 to 30% too narrow, by our tests."], "caution": "The crystal's structure or ground state is in some doubt; see the notes after the results.", "structure": {"cell": {"a": 6.288, "c": 12.27}, "sites": [["Y", "2a", 0, 0, 0], ["Y", "4b", "1/3", "2/3", 0.0357], ["In", "6c", 0.3334, 0, 0.2703], ["O", "2a", 0, 0, 0.3023], ["O", "4b", "1/3", "2/3", 0.2422], ["O", "6c", 0.3059, 0, 0.0991], ["O", "6c", 0.3623, 0, 0.4397]], "relaxed_in": "r²SCAN", "starting_structure": "a measured one from the Crystallography Open Database"}, "values": {"infrared_active_lines": 23, "strongest_line_cm-1": 286, "its_intensity_km_per_mol": 1667, "total_intensity_km_per_mol": 3574, "highest_polar_longitudinal_frequency_cm-1": 650, "lines": [{"frequency_cm-1": 76, "symmetry": "E2", "relative_intensity": null, "raman_active": true, "kinetic_energy": "In 64%, Y 24%"}, {"frequency_cm-1": 214, "symmetry": "A1 (∥ c)", "relative_intensity": 9, "raman_active": true, "kinetic_energy": "O 70%, Y 25%"}, {"frequency_cm-1": 248, "symmetry": "A1 (∥ c)", "relative_intensity": 7, "raman_active": true, "kinetic_energy": "O 56%, Y 33%"}, {"frequency_cm-1": 286, "symmetry": "E1 (⊥ c)", "relative_intensity": 100, "raman_active": true, "kinetic_energy": "O 81%, Y 16%"}, {"frequency_cm-1": 329, "symmetry": "A1 (∥ c)", "relative_intensity": 21, "raman_active": true, "kinetic_energy": "O 58%, In 36%"}, {"frequency_cm-1": 375, "symmetry": "E1 (⊥ c)", "relative_intensity": 7, "raman_active": true, "kinetic_energy": "O 98%"}, {"frequency_cm-1": 445, "symmetry": "A1 (∥ c)", "relative_intensity": 8, "raman_active": true, "kinetic_energy": "O 97%"}, {"frequency_cm-1": 483, "symmetry": "E1 (⊥ c)", "relative_intensity": 29, "raman_active": true, "kinetic_energy": "O 92%", "motion": "stretches In–O"}, {"frequency_cm-1": 547, "symmetry": "A1 (∥ c)", "relative_intensity": 22, "raman_active": true, "kinetic_energy": "O 95%", "motion": "stretches In–O"}, {"frequency_cm-1": 641, "symmetry": "B2", "relative_intensity": null, "raman_active": false, "kinetic_energy": "O 90%", "motion": "stretches In–O"}], "all_absorbing_lines_cm-1": [110, 145, 153, 157, 207, 214, 214, 238, 248, 286, 318, 329, 362, 375, 379, 425, 445, 483, 520, 547, 550, 598, 605], "their_relative_intensities": [0, 0, 0, 1, 0, 0, 9, 1, 7, 100, 0, 21, 2, 7, 3, 0, 8, 29, 3, 22, 0, 0, 0]}, "ground_state": {"method": "r²SCAN", "program": "dft", "energy_above_hull_meV_per_atom": 4, "magnetic_order": "none"}, "notes_on_the_results": {"notes": ["The Born charges, as means over directions and each element's atoms, are 3.75 for Y, 3.09 for In and −2.28 for O.", "The remaining notes are on the crystal's structure and ground state.", "Learned potentials relaxed some other structures of this formula and put them higher, and DFT didn't calculate them, so one may still be lower."]}, "run_times": {"this_property": ["r²SCAN DFPT Γ-point phonons, permittivity and Born charges with their ground state (30 atoms, 75 k-points, 144-point k-mesh for the field's response in a reduced basis): 40 min on 16 vCPUs (AMD EPYC)."]}}